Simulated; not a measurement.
{"material": "Ba(110) on Sc-ended ScB₂(0001) (aluminium diboride structure)", "family": "metal films on borides", "design": {"metal": "Ba(110)", "substrate": "ScB2(0001):Sc"}, "interface": "Ba(110) on Sc-ended ScB₂(0001) (aluminium diboride structure)", "metal_structure": "bcc", "model": "A clean film on a clean face, at 0 K. It is strained to a common cell with at least six of its atoms to a layer, and never to a smaller one or a multiple of that, even where the two lattices match, so it usually meets the face at many different sites. The work of adhesion is the work to part them, or twice the metal's surface energy if that is less. The contact angle follows from it by the Young–Dupré equation.", "method": "r²SCAN+rVV10 with PAW at 450 eV, in the DFT code. The learned potential PET-MAD searched for the face's reconstruction and the film's placing, and DFT relaxed the lowest that it found, with the ceramic's lower half held and the film's outer layers rigid. There is no dipole correction. Each material's crystal and surface energy, and an insulator's band edges, were calculated once beforehand, and aren't among this design's timed runs.", "check_against_measurements": {"summary": "The work of adhesion was compared with published wetting, mostly read at second hand (Samsonov 1973, Passerone 2006 and 2007, and others). Nearly all is of liquid drops, whose works were divided by 0.78, the median ratio of the liquids' measured tensions to the calculated surface energies. On 18 pairs, changes were 1.21 J/m² off, against 1.36 for predicting none. All 18 were calculated to wet fully, though 13 were measured at over 90°, perhaps on oxidised faces. Each value is then twice the metal's surface energy, whatever the substrate. With one disputed pair, Cu on TiB₂, the method is no better than predicting no change. The height is unchecked. Those pairs are all on TiB₂, ZrB₂ and HfB₂, so the other borides are unchecked, as are films of Sb, Bi and compounds.", "properties": {"work of adhesion": {"bar": "missed, with an error in a change of 1.21 J/m² where at most 0.45 was allowed, and 55% of signs right where 80% were needed", "least_change_taken_as_resolved": "1.3 J/m²"}}}, "warnings": ["This face's ending names its highest atoms, or an ionic crystal's highest cation, which needn't make up its whole outer plane."], "work_of_adhesion_J_per_m2": 0.8, "work_to_part_J_per_m2": 1.4, "work_to_part_before_sides_relax_J_per_m2": 1.42, "work_to_part_by_PET_MAD_J_per_m2": 1.25, "given_back_as_sides_relax_J_per_m2": {"film": 0.01, "ceramic": 0.01}, "contact_angle_degrees": 0, "metal_surface_energy_J_per_m2": 0.4, "ceramic_surface_energy_mean_of_both_faces_J_per_m2": 3.67, "first_layer_above_highest_ceramic_atom_angstrom": 3.38, "first_layer_to_nearest_ceramic_atom": {"Ba–B": {"least_angstrom": 5.14, "mean_angstrom": 5.21, "film_atoms": 6, "film_atoms_near_the_least": 6, "near_means_within_angstrom": 0.35}, "Ba–Sc": {"least_angstrom": 3.49, "mean_angstrom": 3.65, "film_atoms": 6, "film_atoms_near_the_least": 6, "near_means_within_angstrom": 0.35}}, "in_the_top_angstrom_of_a_cell_of_the_bare_face": "1 Sc", "area_angstrom2": 102.4, "film_principal_strains": [0.0004, -0.0382], "angle_as_laid_between_film_shortest_in_plane_bond_and_face_shortest_repeat_degrees": 0.0, "k_mesh": [3, 2, 1], "crystals": ["ScB₂ is indexed in P6/mmm, with a = 3.139 Å, c = 3.518 Å, as DFT relaxed it. It started from the Crystallography Open Database's entry 1510831, which PET-MAD relaxed first."], "structure_relaxed_by_PET_MAD": {"cell_angstrom": [[-1.57, 8.156, 0.0], [-12.558, 0.0, 0.0], [0.0, 0.0, 33.804]], "elements": ["B", "B", "B", "B", "B", "B", "B", "B", "B", "B", "B", "B", "B", "B", "B", "B", "B", "B", "B", "B", "B", "B", "B", "B", "Sc", "Sc", "Sc", "Sc", "Sc", "Sc", "Sc", "Sc", "Sc", "Sc", "Sc", "Sc", "B", "B", "B", "B", "B", "B", "B", "B", "B", "B", "B", "B", "B", "B", "B", "B", "B", "B", "B", "B", "B", "B", "B", "B", "Sc", "Sc", "Sc", "Sc", "Sc", "Sc", "Sc", "Sc", "Sc", "Sc", "Sc", "Sc", "B", "B", "B", "B", "B", "B", "B", "B", "B", "B", "B", "B", "B", "B", "B", "B", "B", "B", "B", "B", "B", "B", "B", "B", "Sc", "Sc", "Sc", "Sc", "Sc", "Sc", "Sc", "Sc", "Sc", "Sc", "Sc", "Sc", "Ba", "Ba", "Ba", "Ba", "Ba", "Ba", "Ba", "Ba", "Ba", "Ba", "Ba", "Ba", "Ba", "Ba", "Ba", "Ba", "Ba", "Ba", "Ba", "Ba", "Ba", "Ba", "Ba", "Ba"], "positions_angstrom": [[-9.422, 1.812, 5.5], [-10.992, 4.531, 5.5], [-12.562, 7.249, 5.5], [-6.283, 1.812, 5.5], [-7.852, 4.531, 5.5], [-9.422, 7.249, 5.5], [-3.143, 1.812, 5.5], [-4.713, 4.531, 5.5], [-6.283, 7.249, 5.5], [-12.562, 1.812, 5.5], [-1.574, 4.531, 5.5], [-3.143, 7.249, 5.5], [-7.849, 0.903, 5.5], [-9.419, 3.622, 5.5], [-10.988, 6.34, 5.5], [-4.71, 0.903, 5.5], [-6.279, 3.622, 5.5], [-7.849, 6.34, 5.5], [-1.57, 0.903, 5.5], [-3.14, 3.622, 5.5], [-4.71, 6.34, 5.5], [-10.988, 0.903, 5.5], [-12.558, 3.622, 5.5], [-1.57, 6.34, 5.5], [-10.99, 8.155, 7.097], [-10.99, 2.717, 7.097], [-12.559, 5.436, 7.097], [-7.85, 8.155, 7.097], [-7.85, 2.717, 7.097], [-9.42, 5.436, 7.097], [-4.711, 8.155, 7.097], [-4.711, 2.717, 7.097], [-6.28, 5.436, 7.097], [-1.571, 8.155, 7.097], [-1.571, 2.717, 7.097], [-3.141, 5.436, 7.097], [-9.418, 1.812, 8.917], [-10.988, 4.531, 8.917], [-12.558, 7.25, 8.917], [-6.279, 1.812, 8.917], [-7.849, 4.531, 8.917], [-9.418, 7.25, 8.917], [-3.139, 1.812, 8.917], [-4.709, 4.531, 8.917], [-6.279, 7.25, 8.917], [-12.558, 1.812, 8.917], [-1.57, 4.531, 8.917], [-3.139, 7.25, 8.917], [-7.849, 0.906, 8.917], [-9.418, 3.625, 8.917], [-10.988, 6.344, 8.917], [-4.709, 0.906, 8.917], [-6.279, 3.625, 8.917], [-7.849, 6.344, 8.917], [-1.57, 0.906, 8.917], [-3.139, 3.625, 8.917], [-4.709, 6.344, 8.917], [-10.988, 0.906, 8.917], [-12.558, 3.625, 8.917], [-1.57, 6.344, 8.917], [-9.421, 0.001, 10.678], [-10.991, 2.725, 10.676], [-12.557, 5.444, 10.681], [-6.28, -0.001, 10.672], [-7.852, 2.725, 10.67], [-9.421, 5.445, 10.679], [-3.138, 0.0, 10.675], [-4.708, 2.722, 10.667], [-6.281, 5.447, 10.672], [-0.0, 0.003, 10.682], [-1.566, 2.722, 10.673], [-3.138, 5.447, 10.675], [-9.422, 1.818, 12.454], [-10.989, 4.541, 12.488], [-12.56, 7.253, 12.489], [-6.281, 1.809, 12.438], [-7.849, 4.544, 12.47], [-9.418, 7.25, 12.483], [-3.136, 1.806, 12.451], [-4.713, 4.542, 12.448], [-6.28, 7.249, 12.482], [-12.56, 1.814, 12.478], [-1.569, 4.535, 12.473], [-3.141, 7.256, 12.486], [-7.848, 0.906, 12.457], [-9.42, 3.636, 12.464], [-10.988, 6.345, 12.489], [-4.707, 0.899, 12.452], [-6.28, 3.637, 12.442], [-7.847, 6.347, 12.484], [-1.57, 0.903, 12.484], [-3.134, 3.628, 12.439], [-4.713, 6.349, 12.478], [-10.99, 0.909, 12.479], [-12.559, 3.629, 12.475], [-1.569, 6.35, 12.484], [-9.407, 0.027, 14.176], [-10.978, 2.728, 14.171], [-12.573, 5.433, 14.212], [-6.278, 0.031, 14.183], [-7.829, 2.726, 14.123], [-9.408, 5.444, 14.231], [-3.158, 0.01, 14.223], [-4.711, 2.723, 14.094], [-6.264, 5.422, 14.214], [0.008, 0.015, 14.223], [-1.594, 2.723, 14.167], [-3.15, 5.425, 14.166], [-15.597, 6.798, 17.636], [-11.476, 6.858, 17.656], [-7.23, 6.87, 17.654], [-14.291, 10.898, 17.638], [-10.143, 10.932, 17.593], [-18.474, 10.93, 17.555], [-17.05, 8.902, 21.199], [-12.865, 8.899, 21.211], [-8.674, 8.918, 21.193], [-14.187, 4.805, 21.209], [-9.999, 4.821, 21.209], [-5.812, 4.817, 21.196], [-15.57, 6.907, 24.762], [-11.385, 6.907, 24.762], [-7.199, 6.907, 24.762], [-14.262, 10.986, 24.762], [-10.076, 10.986, 24.762], [-18.448, 10.986, 24.762], [-17.009, 8.947, 28.304], [-12.824, 8.947, 28.304], [-8.638, 8.947, 28.304], [-14.132, 4.868, 28.304], [-9.946, 4.868, 28.304], [-5.76, 4.868, 28.304]]}, "structure_relaxed_by_DFT": {"cell_angstrom": [[-1.57, 8.156, 0.0], [-12.558, 0.0, 0.0], [0.0, 0.0, 33.804]], "elements": ["B", "B", "B", "B", "B", "B", "B", "B", "B", "B", "B", "B", "B", "B", "B", "B", "B", "B", "B", "B", "B", "B", "B", "B", "Sc", "Sc", "Sc", "Sc", "Sc", "Sc", "Sc", "Sc", "Sc", "Sc", "Sc", "Sc", "B", "B", "B", "B", "B", "B", "B", "B", "B", "B", "B", "B", "B", "B", "B", "B", "B", "B", "B", "B", "B", "B", "B", "B", "Sc", "Sc", "Sc", "Sc", "Sc", "Sc", "Sc", "Sc", "Sc", "Sc", "Sc", "Sc", "B", "B", "B", "B", "B", "B", "B", "B", "B", "B", "B", "B", "B", "B", "B", "B", "B", "B", "B", "B", "B", "B", "B", "B", "Sc", "Sc", "Sc", "Sc", "Sc", "Sc", "Sc", "Sc", "Sc", "Sc", "Sc", "Sc", "Ba", "Ba", "Ba", "Ba", "Ba", "Ba", "Ba", "Ba", "Ba", "Ba", "Ba", "Ba", "Ba", "Ba", "Ba", "Ba", "Ba", "Ba", "Ba", "Ba", "Ba", "Ba", "Ba", "Ba"], "positions_angstrom": [[-9.422, 1.812, 5.5], [-10.992, 4.531, 5.5], [-12.562, 7.249, 5.5], [-6.283, 1.812, 5.5], [-7.852, 4.531, 5.5], [-9.422, 7.249, 5.5], [-3.143, 1.812, 5.5], [-4.713, 4.531, 5.5], [-6.283, 7.249, 5.5], [-12.562, 1.812, 5.5], [-1.574, 4.531, 5.5], [-3.143, 7.249, 5.5], [-7.849, 0.903, 5.5], [-9.419, 3.622, 5.5], [-10.988, 6.34, 5.5], [-4.71, 0.903, 5.5], [-6.279, 3.622, 5.5], [-7.849, 6.34, 5.5], [-1.57, 0.903, 5.5], [-3.14, 3.622, 5.5], [-4.71, 6.34, 5.5], [-10.988, 0.903, 5.5], [-12.558, 3.622, 5.5], [-1.57, 6.34, 5.5], [-10.99, 8.155, 7.097], [-10.99, 2.717, 7.097], [-12.559, 5.436, 7.097], [-7.85, 8.155, 7.097], [-7.85, 2.717, 7.097], [-9.42, 5.436, 7.097], [-4.711, 8.155, 7.097], [-4.711, 2.717, 7.097], [-6.28, 5.436, 7.097], [-1.571, 8.155, 7.097], [-1.571, 2.717, 7.097], [-3.141, 5.436, 7.097], [-9.418, 1.812, 8.917], [-10.988, 4.531, 8.917], [-12.558, 7.25, 8.917], [-6.279, 1.812, 8.917], [-7.849, 4.531, 8.917], [-9.418, 7.25, 8.917], [-3.139, 1.812, 8.917], [-4.709, 4.531, 8.917], [-6.279, 7.25, 8.917], [-12.558, 1.812, 8.917], [-1.57, 4.531, 8.917], [-3.139, 7.25, 8.917], [-7.849, 0.906, 8.917], [-9.418, 3.625, 8.917], [-10.988, 6.344, 8.917], [-4.709, 0.906, 8.917], [-6.279, 3.625, 8.917], [-7.849, 6.344, 8.917], [-1.57, 0.906, 8.917], [-3.139, 3.625, 8.917], [-4.709, 6.344, 8.917], [-10.988, 0.906, 8.917], [-12.558, 3.625, 8.917], [-1.57, 6.344, 8.917], [-9.421, -0.004, 10.659], [-10.99, 2.718, 10.66], [-12.557, 5.438, 10.662], [-6.278, -0.006, 10.658], [-7.851, 2.719, 10.654], [-9.419, 5.437, 10.661], [-3.138, -0.003, 10.66], [-4.708, 2.718, 10.652], [-6.28, 5.44, 10.659], [-0.001, -0.002, 10.662], [-1.568, 2.717, 10.659], [-3.139, 5.441, 10.658], [-9.419, 1.813, 12.433], [-10.988, 4.531, 12.454], [-12.558, 7.249, 12.447], [-6.277, 1.81, 12.427], [-7.85, 4.535, 12.444], [-9.419, 7.245, 12.446], [-3.139, 1.81, 12.445], [-4.707, 4.534, 12.438], [-6.279, 7.249, 12.451], [-12.56, 1.813, 12.448], [-1.568, 4.533, 12.446], [-3.139, 7.251, 12.453], [-7.852, 0.902, 12.436], [-9.419, 3.626, 12.449], [-10.989, 6.341, 12.452], [-4.71, 0.9, 12.44], [-6.28, 3.626, 12.433], [-7.85, 6.341, 12.453], [-1.57, 0.904, 12.452], [-3.141, 3.625, 12.432], [-4.709, 6.346, 12.451], [-10.99, 0.905, 12.45], [-12.556, 3.622, 12.444], [-1.571, 6.344, 12.448], [-9.416, 0.013, 14.136], [-10.977, 2.714, 14.148], [-12.568, 5.43, 14.158], [-6.293, 0.019, 14.145], [-7.829, 2.71, 14.102], [-9.418, 5.435, 14.186], [-3.149, 0.004, 14.179], [-4.719, 2.72, 14.09], [-6.266, 5.42, 14.166], [0.01, 0.005, 14.171], [-1.591, 2.726, 14.137], [-3.136, 5.421, 14.143], [-15.635, 6.858, 17.574], [-11.428, 6.855, 17.577], [-7.237, 6.857, 17.548], [-14.296, 10.921, 17.579], [-10.12, 10.934, 17.566], [-18.488, 10.952, 17.555], [-17.042, 8.919, 21.219], [-12.858, 8.904, 21.205], [-8.674, 8.901, 21.212], [-14.165, 4.843, 21.213], [-9.979, 4.831, 21.203], [-5.794, 4.84, 21.214], [-15.581, 6.891, 24.783], [-11.395, 6.891, 24.783], [-7.209, 6.891, 24.783], [-14.273, 10.97, 24.783], [-10.087, 10.97, 24.783], [-18.459, 10.97, 24.783], [-17.02, 8.93, 28.325], [-12.834, 8.93, 28.325], [-8.648, 8.93, 28.325], [-14.142, 4.852, 28.325], [-9.956, 4.852, 28.325], [-5.77, 4.852, 28.325]]}, "work_of_adhesion_is_capped": "The calculated work to part is larger than the metal's own work of cohesion, so the work of adhesion is the latter. The work to part is the interface's, and a margin of under about 0.1 J/m² doesn't settle which would break first.", "run_times": ["search of a film's placings with PET-MAD (132 atoms): 113 s on 16 vCPUs (AMD EPYC).", "r²SCAN+rVV10 relaxation of a slab, 5 runs (24 to 132 atoms): 46 to 288 s each on 16 vCPUs (Intel Xeon)."]}